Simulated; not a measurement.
{"fragment": "Mo(PF2)2", "formula": "MoP2F4", "face": "Mo(110)", "about": "Part of a network of reactions for the thermal atomic layer deposition of Mo on itself. The slab was cut from the crystal at rev-vdW-DF2's lattice (a = 3.149 Å), and is 6.7 Å thick, with its lowest 50% of atoms held. In rev-vdW-DF2's tests of this slab with Cl, CO and an adatom, a finer k-mesh than the energies' moved an energy of adsorption by up to 0.03 eV (1.5%), a wider cell (where the site was the same) by 0.02 eV (0.8%), and more held layers by 0.02 eV (0.9%), where the percentages are of those energies' mean size. ", "method": "Plane-wave PAW DFT. rev-vdW-DF2 made the structures and vibrations, from starts that learned potentials proposed, and r²SCAN+rVV10, optB88-vdW and RPBE are single points on those structures. optB88-vdW is close kin to rev-vdW-DF2, so their agreement shows little, and RPBE has no dispersion, so it binds large fragments too weakly. A star marks what is adsorbed. Each fragment is alone in its cell on a clean face, where a film that grows is crowded and rough. Energies are electronic, with no zero-point energy unless they say so. The slab is Mo64, with its lowest 32 atoms held, in a cell of 1.12 nm² by 22.5 Å, with a dipole correction. Its k-mesh is 2×2 shifted for structures and 3×3 for energies, which are extrapolated from a Gaussian smearing of 0.2 eV. Each energy had a search for lower electronic states. rev-vdW-DF2's also tested for a magnet, and the other methods have spin only where it found one. Free molecules and solids were relaxed in rev-vdW-DF2 too, in cells and meshes of their own, and each method has one cutoff for them and the slab. Atoms count as bonded within 1.22 times the sum of their covalent radii plus 0.1 Å, and hollows of different stacking aren't told apart. Wavenumbers are with the slab held still, so by the reduced mass the stretch of a bond to one of its atoms is too low, by up to about half where that atom is much the lighter.", "search": "The learned potential PET-MAD relaxed 112 starts, which were made by docking it at random sites. It then tried 96 changes to the lowest. Another learned potential relaxed 144 more starts. DFT relaxed 4 of the proposed structures.", "known_errors": ["Against 9 binding energies of H, O and small molecules on Ru, Rh and Ir, derived from measurements, the mean absolute error was 0.33 eV (29% of the mean size) in rev-vdW-DF2, 0.49 (43%) in r²SCAN+rVV10, 0.33 (29%) in optB88-vdW and 0.29 (25%) in RPBE. In rev-vdW-DF2, all of them were too strong. RPBE's error is mostly that of NH₃ and two alkanes, which it binds too weakly or not at all. In rev-vdW-DF2, 7 differences between them of over 0.2 eV (0.61 on average) were 25% off, and 100% had the right sign. So rev-vdW-DF2 missed our pass mark (0.2 eV and 25%, with differences under 50% off and 85% right in sign). Trends between faces are barely tested. No measured case had a halogen, a precursor or a large ligand, or was on Mo or a compound.", "In all 26 whole reactions that were checked against tabulated enthalpies (of metal halides, carbonyls and RuO₄), all four methods put the way from the gaseous precursor to the film too far uphill, by a mean 1.6 to 1.9 eV a molecule (47% to 57% of the mean size). Their spread doesn't show this error, and how it's shared among the steps is unknown.", "A random 75 early fragments were searched again, about three times as hard and from another seed. In rev-vdW-DF2 that found a state over 0.1 eV lower (3% of a mean formation energy) in 6 of them, by at most 0.8 eV. The larger ones among them had had about 50 to 65 starts on PET-MAD, where later ones have 112."], "first_starts_that_became_something_else_on_PET-MAD": {"Mo(PF2)(PF)* + F*": 36, "Mo(PF2)(PF)F*": 12, "Mo(PF)2* + 2 F*": 10, "Mo(PF)P* + 3 F*": 9, "others": 24}, "run_times": ["a search for a fragment's poses with the learned potential PET-MAD (71 atoms): 595 s on 16 vCPUs (AMD EPYC).", "relaxations with a learned potential, and not DFT (71 atoms): 31 s on one shared H100.", "rev-vdW-DF2 relaxation of a slab, 5 runs (64 to 71 atoms): 29 to 361 s each on 16 vCPUs (AMD EPYC).", "rev-vdW-DF2 single point on a slab, with a search for lower electronic states, 2 runs (64 atoms): 19 to 242 s each on 16 vCPUs (AMD EPYC).", "r²SCAN+rVV10 single point on a slab, with a search for lower electronic states (64 atoms): 123 s on 16 vCPUs (AMD EPYC).", "optB88-vdW single point on a slab, with a search for lower electronic states (64 atoms): 37 s on 16 vCPUs (AMD EPYC).", "RPBE single point on a slab, with a search for lower electronic states (64 atoms): 32 s on 16 vCPUs (AMD EPYC)."]}